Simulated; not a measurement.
{"formula": "Rb2Er2TeS6", "space_group": "C2/m", "property": "refractive index and optical absorption", "method": {"name": "r²SCAN+rVV10 by independent particles, moved to HSE06's gap, without excitons, local fields, phonons or spin–orbit coupling", "program": "our DFT code", "known_error": "We have no test with 4f electrons held in the core, and in our tests on 54 other crystals with direct gaps over 1.2 eV, it missed the refractive index measured below the gap by 3% on average."}, "notes": ["The 4f electrons of Er are held in the core, so every transition from or to them is missing, and the real crystal can absorb light below these onsets.", "Spin–orbit coupling, which is left out, may lower the onsets.", "The onsets share the error of HSE06's gap. In our tests on six semiconductors with 4f electrons in the core, HSE06's gap was narrower than the measured one, mostly an edge of absorption, by 0.35 eV on average and by up to 0.6.", "Coordinates of k are in the reciprocal axes of the conventional cell.", "The remaining notes are on the crystal's structure and ground state.", "Er is calculated as trivalent, with its 4f electrons held in the core, so their moment and levels are left out. Its PAW file is pslibrary's, regenerated with an added f projector that was set by agreement with VASP.", "The gap in r²SCAN+rVV10 is usually too narrow, but the 4f levels that are left out, above all Pr's and Tb's, can really lie inside a wide gap, and make the real one narrower still.", "The ground state leaves out spin–orbit coupling, which may narrow its gap."], "values": {"refractive_index_at_long_wavelengths": 2.47, "electronic_permittivity": 6.08, "refractive_index_at_589_nm": 2.71, "refractive_index_at_589_nm_by_polarisation": {"perpendicular to the ab plane": 2.49, "along a": 2.81, "along b": 2.83}, "birefringence_at_long_wavelengths": 0.232, "birefringence_at_589_nm": 0.339, "abbe_number": 6.6, "onset_of_direct_absorption_at_1_per_μm_eV": 3.15, "onset_above_band_gap_eV": 0.03, "onset_of_direct_absorption_at_10_per_μm_eV": 3.17, "direct_absorption_at_589_nm_per_μm": 0, "efficiency_of_an_ideal_solar_cell_0.5_μm_thick_by_direct_absorption_percent": 3.1}, "structure": {"cell": {"a": 6.812, "b": 11.761, "c": 8.097, "beta": 106.42}, "sites": [["Rb", "4g", 0, 0.1681, 0], ["Er", "4h", 0, 0.3334, 0.5], ["Te", "2c", 0, 0, 0.5], ["S", "4i", 0.2644, 0, 0.3111], ["S", "8j", 0.2278, 0.164, 0.6887]], "relaxed_in": "r²SCAN+rVV10", "starting_structure": "a calculated one from the Alexandria database"}, "ground_state": {"method": "r²SCAN+rVV10", "program": "our DFT code", "energy_above_hull_meV_per_atom": 13, "magnetic_order_without_4f_moments": "none"}, "notes_on_the_results": {"notes": ["Every transition is moved up by 0.43 eV, which makes the least direct gap 3.15 eV, as in HSE06. The band gap in HSE06 is 3.13 eV, and without phonons nothing is absorbed between the two.", "The transition across r²SCAN+rVV10's least direct gap, at a point near k = (0.08, 0.41, −0.02), is allowed: its Kane energy 2|p|²/m is 2.16 eV, as a mean over polarisations.", "The polarisations' onsets lie close together: their spread, from where one reaches 1 per μm to where all do, is 0.01 eV.", "Up to 10 eV, the mean ε₂, smoothed by 0.1 eV, has peaks of 13 at 3.4 eV, 12 at 4.6 eV, 5.2 at 7.5 eV and 5.1 at 8.5 eV.", "Sunlight (AM1.5G) offers 1.2 mA/cm² above the band gap of 3.13 eV, of which a film 500 nm thick on a mirror, with no reflection at its front, absorbs 1.2. With only the radiative loss of a perfect absorber with that gap, a film's efficiency would be 3.1%."]}, "run_times": {"this_property": ["Our DFT code, HSE06 single point with band energies (11 atoms, 30 k-points, bands at 7 k-points): 2.1 min on 16 vCPUs (Intel Xeon).", "Our DFT code, r²SCAN+rVV10 single point with independent-particle optics (11 atoms, 63 k-points, 112 bands, k·p interpolation between the k-points): 72 s on 4 vCPUs (Intel Xeon).", "Our DFT code, r²SCAN+rVV10 single point with independent-particle optics (11 atoms, 63 k-points, 1 k-point for the optics, 34 empty bands): 42 s on 4 vCPUs (Intel Xeon).", "Together these used 41 vCPU-minutes."]}}